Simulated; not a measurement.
{"formula": "Cr2OSe", "space_group": "P2_1/m", "property": "orbital make-up of the electronic states", "method": {"name": "r²SCAN, with Löwdin's projections of the states", "program": "our DFT code", "known_error": "In our tests on 61 crystals, our DFT code and VASP agreed within 0.05 eV on a centre and 1 point on a share nine times in ten, but another choice of orbitals often changes a share by 10 to 60% of itself, and typically moves a centre by 0.1 eV, or by 0.3 for an early metal's d and 0.7 for a metal's p."}, "notes": ["Our DFT code projects the states on free atoms' orbitals, made orthogonal by Löwdin's method, and our own script averages over energy, so counts and shares are approximate.", "A shell's centre is the mean energy of the middle 80% of its filled states, over all its element's atoms, and its marks are the means around their 10% and 90% points. Its count includes its share of the bonds, so a formally empty shell has one too.", "What a shell has below the lowest energy that is counted, as in the 2s bands of N, O and F, is left out, so its count can be short.", "Energies are from the valence-band top, and states are counted down to −12 eV. A shell may have gaps between its marks, so its centre is a mean and needn't be a level. Weight in a distant band can pull a mark far out, and the centre too.", "The shares of the highest filled and the lowest empty state are means over any states that are degenerate with them. Those within 0.3 eV can differ, since a flatter band nearby can outweigh that state.", "The rest of the states lies in shells that aren't named, such as most elements' outer s, or in no orbital, as between the atoms. Most metals' empty p shells aren't projected on, so their neighbours' counts and shares take in part of that weight.", "These states are calculated without spin–orbit coupling, which would split Se 4p.", "The remaining notes are on the crystal's structure and ground state.", "r²SCAN can choose the wrong magnetic order, or give one to a crystal that really has none.", "r²SCAN puts the magnetic metals Cr, Fe and Co too low in energy beside many of their compounds, so this crystal's energy above the hull may be too high."], "caution": "The crystal's structure or ground state is in some doubt; see the notes after the results.", "structure": {"cell": {"a": 3.355, "b": 6.203, "c": 6.087, "beta": 104.39}, "sites": [["Cr", "2a", 0, 0, 0], ["Cr", "2e", 0.3191, 0.25, 0.5908], ["O", "2e", 0.9178, 0.25, 0.7922], ["Se", "2e", 0.6737, 0.25, 0.2616]], "relaxed_in": "r²SCAN", "starting_structure": "a calculated one from the Open Quantum Materials Database"}, "values": {"filled_shells": {"Cr 3d": {"electrons_per_atom": 4.6, "centre_eV": -1.89, "lower_mark_eV": -5.3, "upper_mark_eV": -0.6}, "O 2p": {"electrons_per_atom": 5.1, "centre_eV": -5.47, "lower_mark_eV": -6.6, "upper_mark_eV": -2.7}, "Se 4p": {"electrons_per_atom": 4.8, "centre_eV": -4.08, "lower_mark_eV": -6.2, "upper_mark_eV": -1.5}}, "shares_within_0.3_eV_of_the_valence_band_top_percent": {"Cr 3d": 69, "Se 4p": 18, "O 2p": 5, "the rest": 8}, "shares_within_0.3_eV_of_the_conduction_band_bottom_percent": {"Cr 3d": 70, "O 2p": 7, "Se 4p": 5, "the rest": 18}, "shares_of_the_highest_filled_state_percent": {"Cr 3d": 63, "Se 4p": 21, "O 2p": 8, "the rest": 8}, "shares_of_the_lowest_empty_state_percent": {"Cr 3d": 73, "O 2p": 6, "Se 4p": 4, "the rest": 18}}, "ground_state": {"method": "r²SCAN", "program": "our DFT code", "energy_above_hull_meV_per_atom": 166, "magnetic_order": "antiferromagnetic"}, "notes_on_the_results": {"notes": ["The remaining notes are on the crystal's structure and ground state.", "The crystal's relaxation began in space group Cmcm with 8 atoms in the primitive cell, and didn't keep that symmetry.", "Without a U, the gap in r²SCAN of a compound with moments on an open d shell can be several times too narrow."]}, "run_times": {"this_property": ["Our DFT code, r²SCAN single point with density of states (16 atoms, 5×5×5 k-mesh, 810-point k-mesh for the density of states, spin-polarised): 48 s on 16 vCPUs (AMD EPYC)."]}}